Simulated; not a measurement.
{"formula": "CH8BN", "space_group": "Pnma", "property": "Bader charges", "method": {"name": "r²SCAN+rVV10, with Bader's analysis of the density", "program": "our DFT code", "known_error": "In our tests on over 100 crystals, our DFT code's and VASP's mean charges of an element differed by 0.01 e in the median, and by about 0.3 e at most, in perchlorates, where our DFT code's match a calculation with all the electrons."}, "notes": ["Sites are numbered by element in the order of the structure's list, and are given only where an element's atoms differ by 0.05 e or more.", "A Bader charge is not an oxidation state: in a salt it's usually smaller, and in an alloy it also counts how the atoms share the space.", "Our own script averages the atoms' charges, and gives any maximum of the density on a bond between two like atoms of a non-metal or metalloid to those atoms.", "The remaining notes are on the crystal's structure and ground state.", "In a crystal of molecules, the gap in r²SCAN+rVV10 was typically 35 to 45% narrower than by G₀W₀ in our tests."], "structure": {"cell": {"a": 11.057, "b": 6.29, "c": 4.815}, "sites": [["C", "4c", 0.2107, 0.25, 0.1601], ["H", "4c", 0.2354, 0.25, 0.3792], ["H", "4c", 0.4232, 0.25, 0.6882], ["H", "8d", 0.043, 0.1203, 0.2282], ["H", "8d", 0.0749, 0.092, 0.7023], ["H", "8d", 0.2473, 0.1093, 0.0592], ["B", "4c", 0.0335, 0.25, 0.8137], ["N", "4c", 0.0778, 0.25, 0.1277]], "relaxed_in": "r²SCAN+rVV10", "starting_structure": "a measured one from the Crystallography Open Database"}, "values": {"mean_charges_e": {"C": 0.29, "H": -0.11, "B": 1.92, "N": -1.3}, "charges_of_unlike_sites_e": {"H1": 0.05, "H2": -0.65, "H3": 0.44, "H4": -0.65, "H5": 0.05}, "mean_basin_volumes_Å3": {"C": 9.7, "H": 7.4, "B": 3.0, "N": 11.8}}, "ground_state": {"method": "r²SCAN+rVV10", "program": "our DFT code", "energy_above_hull_meV_per_atom": 132, "magnetic_order": "none"}, "notes_on_the_results": {"notes": ["The remaining notes are on the crystal's structure and ground state.", "Its volume ends 7% smaller than in the measured structure from which it began. The calculation leaves out thermal and zero-point expansion."]}, "run_times": {"this_property": ["Our DFT code, r²SCAN+rVV10 single point with Bader charges (44 atoms, 120 k-points): 11 s on 16 vCPUs (AMD EPYC)."]}}